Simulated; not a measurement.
{"material": "amorphous Co₇₅Y₂₅", "nominal_atomic_percent": {"Co": 75.0, "Y": 25.0}, "how_its_cells_were_made": "The learned potential PET-OMat-S 1.0 cooled 4 melts of about 100 atoms (starting temperature 1500 to 1800 K) at 12 to 14 K/ps, with its pressure corrected to DFT's, to 45% of their starting temperature, and then to 300 K in a few ps. VASP, in r²SCAN at one k-point, with collinear spin from a ferromagnetic start, then relaxed each glass's atoms and volume at 0 K. So fast a quench leaves more disorder than a real glass has, and the composition may really crystallise or unmix.", "cell": "Number 1 of 4. One cell's values scatter about the glass's.", "atoms_in_the_cell": {"Co": 75, "Y": 25}, "structure": {"method": "A learned potential's quench, relaxed in r²SCAN by VASP.", "cubic_cell_side_angstrom": 11.601, "positions_angstrom": {"Co": [[9.4, 0.84, 1.6], [9.84, 0.83, 10.79], [3.34, 4.99, 2.3], [7.38, 2.18, 5.31], [5.1, 3.66, 1.97], [3.78, 9.92, 11.32], [7.75, 9.5, 6.55], [7.9, 4.7, 10.91], [6.99, 11.37, 2.08], [5.73, 11.3, 6.11], [0.41, 1.1, 11.51], [6.94, 10.26, 4.24], [9.35, 8.41, 1.13], [8.81, 4.55, 8.66], [6.29, 3.65, 3.93], [9.76, 6.46, 7.72], [9.32, 10.3, 4.98], [2.87, 8.62, 7.07], [6.1, 10.55, 11.55], [4.2, 3.15, 7.6], [8.94, 10.15, 2.65], [2.59, 10.87, 8.49], [1.41, 10.88, 3.24], [10.26, 1.09, 8.46], [10.67, 0.07, 3.46], [6.28, 1.75, 7.67], [10.66, 8.82, 3.48], [10.3, 8.55, 6.19], [7.51, 6.75, 0.44], [1.29, 5.49, 5.91], [7.36, 1.04, 0.07], [4.13, 0.73, 7.55], [4.96, 2.13, 5.66], [3.54, 3.9, 9.64], [0.46, 5.27, 0.65], [2.35, 2.43, 6.13], [7.12, 8.94, 1.65], [7.98, 2.52, 9.83], [0.58, 1.39, 2.26], [8.22, 8.25, 4.25], [5.15, 1.17, 1.42], [1.97, 11.21, 10.68], [8.53, 10.58, 0.34], [8.62, 6.69, 2.52], [0.84, 9.72, 7.26], [10.05, 0.92, 5.72], [5.87, 0.81, 3.93], [10.06, 10.59, 7.36], [1.95, 4.21, 7.7], [0.49, 0.48, 6.91], [8.0, 7.16, 6.32], [7.94, 0.19, 6.34], [7.36, 4.64, 1.74], [0.75, 7.41, 7.01], [0.67, 1.39, 4.72], [0.04, 10.46, 5.2], [7.43, 5.79, 4.3], [11.06, 7.03, 1.99], [1.67, 5.3, 10.28], [10.92, 8.5, 8.52], [8.33, 0.57, 3.88], [6.3, 3.12, 0.06], [9.86, 9.66, 10.24], [5.46, 8.31, 11.58], [0.01, 10.93, 9.34], [0.33, 5.74, 8.47], [2.43, 0.18, 1.25], [8.76, 2.92, 0.6], [7.15, 2.16, 2.28], [5.9, 3.61, 9.28], [8.54, 2.34, 7.54], [7.66, 8.76, 10.74], [11.02, 3.01, 1.12], [8.66, 8.6, 8.41], [9.76, 5.01, 1.27]], "Y": [[10.77, 3.56, 10.11], [2.33, 7.4, 1.23], [5.59, 6.73, 2.61], [10.13, 6.81, 10.61], [1.69, 1.8, 8.89], [2.44, 3.11, 0.49], [10.29, 6.27, 4.86], [7.81, 11.31, 9.12], [6.91, 4.53, 6.65], [4.41, 10.17, 2.47], [1.73, 7.99, 4.49], [0.9, 4.37, 3.31], [6.96, 6.68, 9.09], [3.31, 1.89, 3.4], [3.86, 4.83, 4.98], [1.72, 8.37, 9.76], [4.77, 5.55, 11.32], [2.91, 11.04, 5.62], [11.52, 10.16, 0.96], [5.47, 8.19, 5.63], [3.57, 6.19, 8.03], [11.03, 3.46, 6.66], [4.66, 1.1, 10.26], [5.04, 9.55, 8.74], [9.42, 3.11, 3.52]]}}, "density": {"method": "The volume that VASP's r²SCAN gave after the learned potential's quench.", "known_error": "Against 31 measured amorphous metals it was 3% high on average, and its root-mean-square error in a change was 9%.", "g_per_cm3": 7.07}}